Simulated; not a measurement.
{"formula": "Tl2NiAsF6", "space_group": "P-1", "property": "band gap", "method": {"name": "HSE06, without phonons or spin–orbit coupling, but for the values that name the coupling", "program": "dft", "known_error": "In our tests on 44 magnetic insulators of 3d metals, HSE06 missed the measured gap, mostly an edge of absorption, by 0.7 eV on average, and was usually too wide."}, "notes": ["Whether the gap is direct is judged in the zone of the magnetic cell, which is twice as large as the crystal's primitive cell and folds its bands.", "That is with the moments along c, and is only an estimate, since a magnet's band edges may be other states in the two methods.", "The remaining notes are on the crystal's structure and ground state.", "r²SCAN+U can choose the wrong magnetic order, or give one to a crystal that really has none."], "structure": {"cell": {"a": 5.177, "b": 5.636, "c": 6.231, "alpha": 69.73, "beta": 75.41, "gamma": 91.15}, "sites": [["Tl", "2i", 0.2389, 0.7377, 0.5215], ["Ni", "1a", 0, 0, 0], ["As", "1e", 0.5, 0.5, 0], ["F", "2i", 0.1697, 0.6707, 0.0892], ["F", "2i", 0.23, 0.1196, 0.6688], ["F", "2i", 0.2636, 0.1639, 0.1182]], "relaxed_in": "r²SCAN+U (U = 2.4 eV on Ni)", "starting_structure": "a calculated one from the Alexandria database"}, "values": {"band_gap_eV": 1.95, "gap_type": "indirect", "least_direct_gap_eV": 2.2, "band_gap_with_spin_orbit_eV": 1.93, "sizes_of_the_largest_moments_within_atomic_spheres_μB": {"Ni": 1.75, "As": 0.21}}, "ground_state": {"method": "r²SCAN+U", "program": "dft", "energy_above_hull_meV_per_atom": 171, "band_gap_eV": 1.23, "band_gap_with_spin_orbit_eV": 1.21, "magnetic_order": "antiferromagnetic"}, "notes_on_the_results": {"notes": ["The gap with spin–orbit coupling is HSE06's, less the 0.02 eV that the coupling takes from the gap in r²SCAN+U on this structure."]}, "run_times": {"this_property": ["HSE06 single point with band energies (20 atoms, 24 k-points, bands at 5 k-points, spin-polarised): 60 s on 16 vCPUs (Intel Xeon)."]}}